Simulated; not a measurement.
{"formula": "La3CuO6", "space_group": "P2/m", "property": "relaxed structure and formation energy", "method": {"name": "r²SCAN", "program": "dft", "known_error": "On oxides and halides in our tests, it missed measured formation enthalpies by 0.07 eV per atom and volumes by 1% on average. Its competing phases and elements may have used any of our builds. Put on one zero, their energies agreed within 0.13 meV per atom in nine of ten, but about one magnetic run in fifty ended in another state."}, "notes": ["A learned potential took the relaxation's first steps, and DFT finished it. No distortion of lower symmetry was looked for, except any that an order of spins or orbitals brings, so the crystal may be unstable against one.", "The hull is built from a list of measured and predicted phases of these elements, in the same method. Most of those were relaxed by a learned potential and then loosely by DFT, which in a few left the potential's cell as it was.", "In our tests the cohesive energies of 22 transition metals missed by 0.4 eV per atom on average, and a compound carries its elements' errors in proportion.", "A label such as La1 counts that element's sites, in the structure's order.", "The formation energy is relative to double hcp La, fcc Cu and O₂ molecules.", "In our tests on oxides and fluorides of Cu or Ag that is beyond divalent, the gap in r²SCAN was typically 45 to 65% narrower than HSE06's, which may itself be too wide."], "values": {"formation_energy_eV_per_atom": -2.972, "energy_above_hull_meV_per_atom": 2, "cohesive_energy_eV_per_atom": 6.25, "band_gap_eV": 1.13, "gap_is_direct": false, "least_direct_gap_eV": 1.37, "density_g_per_cm3": 6.44, "volume_Å3_per_atom": 14.86, "magnetic_order": "none", "dimensions_of_bonding": 3, "is_polar": false, "nearest_neighbours_Å": {"Cu–O": 1.85, "La–O": 2.32}, "neighbours": {"La1": "8 O (4 at 2.45 and 4 at 2.65 Å) [LaO₈ cube]", "La2": "8 O (6 at 2.32 to 2.55 and 2 at 2.93 Å) and 1 La at 3.34 Å [LaO₈ cube]", "Cu": "4 O at 1.85 Å [CuO₄ square]", "O1": "4 La (2 at 2.32 and 2 at 2.45 Å)", "O2": "1 Cu at 1.85 Å and 4 La at 2.48 to 2.93 Å"}, "shortest_distances_of_other_pairs_Å": {"La–Cu": 3.37, "Cu–Cu": 3.98}, "lowest_mixture_of_other_formulas": [{"formula": "La2O3", "space_group": "P-3m1", "share_of_atoms": 0.5, "formation_energy_eV_per_atom": -3.683, "structure_is_from": "the Materials Project"}, {"formula": "LaCuO3", "space_group": "R-3c", "share_of_atoms": 0.5, "formation_energy_eV_per_atom": -2.266, "structure_is_from": "the Materials Project"}], "energy_above_that_mixture_meV_per_atom": 2}, "structure": {"cell": {"a": 3.983, "b": 5.605, "c": 6.849, "beta": 103.64}, "sites": [["La", "1a", 0, 0, 0], ["La", "2n", 0.3857, 0.5, 0.7191], ["Cu", "1c", 0, 0, 0.5], ["O", "2j", 0.5, 0.2546, 0], ["O", "4o", 0.1296, 0.237, 0.3439]], "relaxed_in": "r²SCAN", "before_relaxation": {"source": "a calculated one, made by putting other elements into a structure from the Materials Project or the Crystallography Open Database and relaxing it with the learned potential PET-OMat", "space_group": "P-1", "cell": {"a": 3.972, "b": 5.651, "c": 6.929, "alpha": 91.55, "beta": 103.06, "gamma": 90.1}, "sites": [["La", "1a", 0, 0, 0], ["La", "2i", 0.3881, 0.4874, 0.7225], ["Cu", "1b", 0, 0, 0.5], ["O", "2i", 0.125, 0.7721, 0.3285], ["O", "2i", 0.1278, 0.2487, 0.3527], ["O", "2i", 0.4983, 0.7449, 0.9972]]}}, "notes_on_the_results": {"notes": ["The crystal's relaxation began in space group P-1 with 10 atoms in the primitive cell, and ended within 0.03 Å of the higher symmetry of space group P2/m.", "Through its 8 O, La1 shares edges with 10 La and 2 Cu, and corners with 4 La. Through its 8 O, La2 shares faces with 2 La, edges with 7 La and 2 Cu, and corners with 2 La and 2 Cu. Through its 4 O, Cu shares edges with 6 La, and corners with 4 La.", "No other structure of this formula was found to lie lower.", "No lower state came from starting with parallel or opposed spins.", "The band gap is indirect, from the zone-boundary point k = (0.5, 0, 0) to the zone-boundary point k = (0, 0.5, 0). The least direct gap lies at a point near k = (0.05, 0.5, −0.26). Here k is in the reciprocal axes of the conventional cell."]}, "run_times": {"relaxation_and_ground_state": ["The learned potential PET-MAD, first guess at the structure, which DFT may not use (10 atoms): 11 s on 4 vCPUs (Intel Xeon).", "r²SCAN single point, 5 runs: from 9 s (10 atoms, 72 k-points, light settings) to 17 s (20 atoms, 36 k-points, spin-polarised, light settings) on 4 vCPUs (AMD EPYC), summing to 60 s.", "r²SCAN relaxation, 2 runs (10 atoms, 60 k-points): 6 s (3 steps) and 10 s (7 steps) on 16 vCPUs (AMD EPYC).", "r²SCAN single point with band energies, 3 runs (10 atoms, 60 k-points): from 7 s (bands at 22 k-points) to 16 s (bands at 135 k-points) on 4 vCPUs (AMD EPYC), summing to 33 s.", "Together these used 11 vCPU-minutes."]}}